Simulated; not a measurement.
{"formula": "In2Sn2Bi", "space_group": "I4/mmm", "property": "orbital make-up of the electronic states", "method": {"name": "r²SCAN+rVV10, with Löwdin's projections of the states", "program": "our DFT code", "known_error": "In our tests on 61 crystals, our DFT code and VASP agreed within 0.05 eV on a centre and 1 point on a share nine times in ten, but another choice of orbitals often changes a share by 10 to 60% of itself, and typically moves a centre by 0.1 eV, or by 0.3 for an early metal's d and 0.7 for a metal's p."}, "notes": ["Our DFT code projects the states on free atoms' orbitals, made orthogonal by Löwdin's method, and our own script averages over energy, so counts and shares are approximate.", "A shell's centre is the mean energy of the middle 80% of its filled states, over all its element's atoms, and its marks are the means around their 10% and 90% points. Its count includes its share of the bonds, so a formally empty shell has one too.", "Energies are from the Fermi level, and states are counted down to −17 eV. A shell may have gaps between its marks, so its centre is a mean and needn't be a level. Weight in a distant band can pull a mark far out, and the centre too.", "Densities of states are of both spins, and are converged to about 5%, except beside narrow peaks and in dips. Those at the Fermi level are averaged over about 0.1 eV, so beside a steep edge they take in its tail.", "The rest of the states lies in shells that aren't named, such as most elements' outer s, or in no orbital, as between the atoms.", "These states are calculated without spin–orbit coupling, which would split Bi 6p, In 5p and Sn 5p."], "structure": {"cell": {"a": 3.502, "c": 22.437}, "sites": [["In", "4e", 0, 0, 0.3947], ["Sn", "4e", 0, 0, 0.2032], ["Bi", "2a", 0, 0, 0]], "relaxed_in": "r²SCAN+rVV10", "starting_structure": "a calculated one from the Alexandria database"}, "values": {"filled_shells": {"In 5s": {"electrons_per_atom": 1.5, "centre_eV": -4.31, "lower_mark_eV": -7.8, "upper_mark_eV": -0.9}, "In 5p": {"electrons_per_atom": 1.6, "centre_eV": null, "lower_mark_eV": null, "upper_mark_eV": -0.7}, "Sn 5s": {"electrons_per_atom": 1.6, "centre_eV": -6.52, "lower_mark_eV": -10.0, "upper_mark_eV": -1.9}, "Sn 5p": {"electrons_per_atom": 2.3, "centre_eV": -3.35, "lower_mark_eV": null, "upper_mark_eV": -0.6}, "Bi 6s": {"electrons_per_atom": 1.8, "centre_eV": -10.67, "lower_mark_eV": -12.4, "upper_mark_eV": -4.8}, "Bi 6p": {"electrons_per_atom": 3.0, "centre_eV": -2.79, "lower_mark_eV": -6.5, "upper_mark_eV": -0.5}}, "states_at_the_fermi_level_per_eV_per_atom": 0.46, "mean_states_per_eV_per_atom_in_ranges_from_the_fermi_level": {"−1.5 to 0 eV": 0.49, "−0.3 to 0 eV": 0.47, "0 to 0.3 eV": 0.45, "0 to 1.5 eV": 0.51}, "shares_at_the_fermi_level_percent": {"Sn 5p": 33, "Bi 6p": 22, "In 5p": 21, "In 5s": 12, "Sn 5s": 8, "Bi 6s": 2, "the rest": 3}, "states_at_the_fermi_level_per_eV_per_atom_of_its_element": {"In 5s": 0.13, "In 5p": 0.24, "Sn 5s": 0.09, "Sn 5p": 0.37, "Bi 6s": 0.046, "Bi 6p": 0.49}}, "ground_state": {"method": "r²SCAN+rVV10", "program": "our DFT code", "energy_above_hull_meV_per_atom": 117, "magnetic_order": "none"}, "notes_on_the_results": {"notes": ["Part of In 5p lies far down, among the s bands, which pull its lower mark down to −10.4 eV, and can pull its centre too, which comes out at −4.10 eV, so neither is given as a value.", "Part of Sn 5p lies far down, among the s bands, which pull its lower mark down to −8.3 eV, so that isn't given as a value.", "Within 1.5 eV of the Fermi level the density of states, per eV and atom and averaged over about 0.1 eV, is highest (0.58) at the upper end of that range. Within 1.5 eV of the Fermi level it is lowest (0.44) at −1.20 eV."]}, "run_times": {"this_property": ["Our DFT code, r²SCAN+rVV10 single point with density of states (5 atoms, 10×10×10 k-mesh, 19×19×19 k-mesh for the density of states): 22 s on 16 vCPUs (AMD EPYC)."]}}